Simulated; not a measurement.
{"formula": "ZrFeBC", "space_group": "P4/nmm", "property": "magnetic ground state among collinear orders", "method": {"name": "r²SCAN", "program": "dft", "known_error": "On metals of V to Ni other than oxides and halides in our tests, it told rightly whether a magnet has a net moment or is an antiferromagnet in 82 of 96, made strong magnets' net moments 14% too large on average, and gave moments to 13 of 22 that have no magnetic order. Its competing phases and elements may have used any of our builds. Put on one zero, their energies agreed within 0.13 meV per atom in nine of ten, but about one magnetic run in fifty ended in another state."}, "notes": ["The moments are spins alone, and a site's is that within a sphere whose radius is about 0.4 of its atom's shortest bond.", "r²SCAN puts the magnetic metals Cr, Fe and Co too low in energy beside many of their compounds, so one that has been made can seem unstable, most of all where that element is among its competing phases.", "Plain r²SCAN's moments in the antiferromagnetic metals that we tested were about right where the measured ones are large, but 1 to 2 μB too high where those are about 2 μB or less. Plain r²SCAN also gives moments, small or large, to many metals that have no magnetic order."], "caution": "Some of these results are doubtful; see the notes after them.", "structure": {"origin_choice": 2, "cell": {"a": 3.357, "c": 7.687}, "sites": [["Zr", "2c", 0.25, 0.25, 0.3438], ["Fe", "2a", 0.75, 0.25, 0], ["B", "2c", 0.25, 0.25, 0.8309], ["C", "2c", 0.25, 0.25, 0.6323]], "relaxed_in": "r²SCAN", "starting_structure": "a calculated one from the Alexandria database"}, "values": {"magnetic_order": "antiferromagnetic", "kind_of_order_is_decided_in_this_method": true, "net_moment_μB_per_formula_unit": 0.0, "site_moments_μB": {"Zr": [0.03, -0.03], "Fe": [1.82, -1.82], "B": [0.07, -0.07]}, "list_of_orders": [{"order": "the ground state's order (spins opposed in none of the Fe–Fe pairs at 2.37 Å and all at 7.72 Å)", "energy_meV_per_magnetic_atom": -43}, {"order": "spins opposed in none of the Fe–Fe pairs at 2.37 Å and half at 7.72 Å", "energy_meV_per_magnetic_atom": -24}, {"order": "parallel spins", "energy_meV_per_magnetic_atom": 0}, {"order": "spins opposed in 1/4 of the Fe–Fe pairs at 2.37 Å and all at 7.72 Å", "energy_meV_per_magnetic_atom": 37}, {"order": "spins opposed in all of the Fe–Fe pairs at 2.37 Å and all at 7.72 Å", "energy_meV_per_magnetic_atom": 329}]}, "ground_state": {"method": "r²SCAN", "program": "dft", "energy_above_hull_meV_per_atom": 90}, "notes_on_the_results": {"notes": ["By their coarse meshes of k-points, the list's energies can be several meV off.", "Spins are parallel out to 7.51 Å, and opposed in all of the Fe–Fe pairs at 7.69 Å and in all at 8.05 Å. The spins form alternating (001) layers, 7.7 Å apart.", "This is the lowest state found from 17 collinear starts. The list's distances and energies, per Fe, are from rougher runs with fewer k-points, on the structure relaxed from parallel spins. With the two compared states relaxed and with the full k-points, this state lies 46 meV per Fe below parallel spins. The list leaves out further states, from +117 up."]}}